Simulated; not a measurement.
{"formula": "Au2RhIn", "space_group": "P4/mmm", "property": "band gap", "method": {"name": "HSE06, without phonons or spin–orbit coupling", "program": "our DFT code", "known_error": "In our tests HSE06 closed several narrow gaps, of up to 0.3 eV, and an optical one of 0.75 eV. A zero can also be false where the real crystal has a lower symmetry."}, "caution": "The crystal's structure or ground state is in some doubt; see the notes after the results.", "structure": {"cell": {"a": 3.985, "c": 4.285}, "sites": [["Au", "2e", 0, 0.5, 0.5], ["Rh", "1a", 0, 0, 0], ["In", "1c", 0.5, 0.5, 0]], "relaxed_in": "r²SCAN", "starting_structure": "a calculated one from the Alexandria database"}, "values": {"band_gap_eV": 0.0, "band_gap_with_spin_orbit_eV": null}, "ground_state": {"method": "r²SCAN", "program": "our DFT code", "energy_above_hull_meV_per_atom": 17, "band_gap_eV": 0.0, "band_gap_with_spin_orbit_eV": 0.0, "magnetic_order": "none"}, "repeats": [{"of": "relaxation and ground state", "report": ["Where the record gives no value, any figure that this repeat has for it isn't a value either.", "VASP relaxed Au₂RhIn again in r²SCAN, from our DFT code's structure but with its own starting spins, with VASP's own PAW files and energies of the elements. Our DFT code's values are in brackets.", "It has space group P4/mmm, with a = 3.986 Å (3.985 Å), c = 4.286 Å (4.285 Å).", "Formation energy: −0.238 eV per atom (−0.240).", "Volume: 17.02 Å³ per atom (17.01).", "Gap in HSE06: 0.00 eV (0.00).", "Gap in r²SCAN: 0.00 eV (0.00)."], "run_times": {"this_calculation": ["The learned potential PET-OMat, finite-difference Hessian to precondition DFT's relaxation, 2 runs (4 atoms): 13 to 17 s each on 4 vCPUs (Intel Xeon).", "Our DFT code, HSE06 single point with band energies (4 atoms, 36 k-points, bands at 3 k-points): 10 s on 16 vCPUs (Intel Xeon)."]}}], "notes_on_the_results": {"notes": ["HSE06 with spin–orbit coupling wasn't run, since so plain a metal would have no gap with it either.", "The remaining notes are on the crystal's structure and ground state.", "The crystal's relaxation moved far from the starting structure.", "The crystal's relaxation began in space group P2/m with 4 atoms in the primitive cell, and ended within 0.03 Å of the higher symmetry of space group P4/mmm."]}, "run_times": {"this_property": ["Our DFT code, HSE06 single point with band energies (4 atoms, 250 k-points, bands at 6 k-points): 12 s on 16 vCPUs (Intel Xeon)."]}}